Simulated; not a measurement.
{"formula": "K3AgMg2F9", "space_group": "C2/m", "property": "relaxed structure and formation energy", "method": {"name": "r²SCAN", "program": "dft", "known_error": "On oxides and halides in our tests, it missed measured formation enthalpies by 0.07 eV per atom and volumes by 1% on average. Its competing phases and elements may have used any of our builds. Put on one zero, their energies agreed within 0.13 meV per atom in nine of ten, but about one magnetic run in fifty ended in another state."}, "notes": ["A learned potential took the relaxation's first steps, and DFT finished it. No distortion of lower symmetry was looked for, except any that an order of spins or orbitals brings, so the crystal may be unstable against one.", "The hull is built from a list of measured and predicted phases of these elements, in the same method. Most of those were relaxed by a learned potential and then loosely by DFT, which in a few left the potential's cell as it was.", "In our tests the cohesive energies of 22 transition metals missed by 0.4 eV per atom on average, and a compound carries its elements' errors in proportion.", "A label such as K1 counts that element's sites, in the structure's order.", "The formation energy is relative to bcc K, fcc Ag, hcp Mg and F₂ molecules.", "Our list of phases has no other structure of this formula, so none was compared.", "Its gap is called direct or indirect in the zone of the magnetic cell, which is twice as large as the crystal's primitive cell and folds its bands.", "r²SCAN can choose the wrong magnetic order, or give one to a crystal that really has none."], "caution": "Some of these results are doubtful; see the notes after them.", "values": {"formation_energy_eV_per_atom": -3.035, "energy_above_hull_meV_per_atom": 31, "cohesive_energy_eV_per_atom": 4.15, "band_gap_eV": 0.74, "gap_is_direct": true, "least_direct_gap_eV": 0.74, "density_g_per_cm3": 3.57, "volume_Å3_per_atom": 13.79, "magnetic_order": "antiferromagnetic", "kind_of_order_is_decided_in_this_method": true, "net_moment_μB_per_formula_unit": 0.0, "dimensions_of_bonding": 3, "is_polar": false, "nearest_neighbours_Å": {"Mg–F": 1.96, "Ag–F": 2.05, "K–F": 2.77}, "neighbours": {"K1": "12 F (2 at 2.77, 4 at 2.88 and 6 at 2.91 Å) [KF₁₂ cuboctahedron]", "K2": "12 F at 2.81 to 3.14 Å [KF₁₂ cuboctahedron]", "Ag": "6 F (2 at 2.05 and 4 at 2.26 Å) [AgF₆ octahedron, uneven bonds, angles 86 to 94°]", "Mg": "6 F at 1.96 to 2.01 Å [MgF₆ octahedron]", "F1 and F2": "2 Mg at 1.97 to 2.00 Å (180° apart) and 4 K at 2.88 to 2.95 Å", "F3 and F4": "1 Mg at 1.96 to 2.01 Å, 1 Ag at 2.05 to 2.26 Å and 4 K at 2.77 to 3.14 Å"}, "shortest_distances_of_other_pairs_Å": {"K–Mg": 3.49, "K–Ag": 3.51, "K–K": 3.94, "Mg–Mg": 3.95}, "lowest_mixture_of_other_formulas": [{"formula": "KMgF3", "space_group": "Pm-3m", "share_of_atoms": 0.667, "formation_energy_eV_per_atom": -3.577, "structure_is_from": "the Materials Project"}, {"formula": "KAgF3", "space_group": "Pnma", "share_of_atoms": 0.333, "formation_energy_eV_per_atom": -2.045, "structure_is_from": "the Materials Project"}], "energy_above_that_mixture_meV_per_atom": 31}, "structure": {"cell": {"a": 9.961, "b": 5.812, "c": 7.15, "beta": 92.03}, "sites": [["K", "2a", 0, 0, 0], ["K", "4i", 0.3366, 0, 0.3361], ["Ag", "2c", 0, 0, 0.5], ["Mg", "4i", 0.3307, 0, 0.8477], ["F", "2b", 0, 0.5, 0], ["F", "4e", 0.25, 0.25, 0], ["F", "4i", 0.1593, 0, 0.6902], ["F", "8j", 0.1001, 0.2652, 0.3207]], "relaxed_in": "r²SCAN", "before_relaxation": {"source": "a calculated one from the Alexandria database", "space_group": "P-3m1", "cell": {"a": 5.886, "c": 7.268}, "sites": [["K", "1a", 0, 0, 0], ["K", "2d", "1/3", "2/3", 0.3397], ["Ag", "1b", 0, 0, 0.5], ["Mg", "2d", "1/3", "2/3", 0.8491], ["F", "3e", 0.5, 0, 0], ["F", "6i", 0.1761, 0.8239, 0.6817]]}}, "notes_on_the_results": {"notes": ["The crystal's relaxation began in space group P-3m1 with 15 atoms in the primitive cell, and didn't keep that symmetry.", "Through its 6 F, Ag shares corners with 6 Mg. Through its 6 F, Mg shares corners with 3 Ag and 3 Mg (Mg–F–Mg 180°). That count leaves out K.", "The starting structure's symmetry leaves electrons in a partly filled degenerate level, so strains that split it were tried too, and led to this state.", "Without a U, the gap in r²SCAN of a compound with moments on an open d shell can be several times too narrow."]}, "run_times": {"relaxation_and_ground_state": ["The learned potential PET-MAD, first guess at the structure, which DFT may not use (15 atoms): 14 s on 4 vCPUs (AMD EPYC).", "r²SCAN single point, 5 runs (15 atoms): from 11 s (144 k-points, light settings) to 21 s (100 k-points, spin-polarised, light settings) on 4 vCPUs (Intel Xeon), summing to 81 s.", "r²SCAN single point, 19 runs (spin-polarised): from 4 s (15 atoms, 96 k-points, light settings) to 59 s (60 atoms, 72 k-points, light settings) on 16 vCPUs, summing to 4.2 min.", "r²SCAN relaxation, 2 runs (15 atoms, spin-polarised): 16 s (243 k-points, 5 steps) and 44 s (180 k-points, 11 steps) on 16 vCPUs (Intel Xeon).", "r²SCAN single point with band energies, 2 runs (30 atoms, 90 k-points, spin-polarised): 37 s (bands at 31 k-points) and 1.7 min (bands at 119 k-points) on 16 vCPUs (Intel Xeon).", "Together these used 2.1 vCPU-hours."]}}